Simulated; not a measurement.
{"formula": "Be2SnGeAs4", "space_group": "I-4", "property": "point defect", "of": {"defect": "Li on Be's site", "site": ["Be", "2c", 0, 0.5, 0.25]}, "method": {"name": "HSE06 supercell at one k-point, with the atoms held where r²SCAN left them after a search in PBEsol, and corrected for its size", "program": "VASP 6.6.1, with our DFT code for the band gap and the permittivities, and pydefect 0.10.1 for the correction", "known_error": "Only two deep acceptors' levels were checked, which were 0.06 and 0.13 eV deeper than measured."}, "notes": ["Only the nearest neighbours are listed, so longer bonds may be left out.", "A shallow level's depth isn't the hybrid's own, since the model takes its mass and permittivity from the study in r²SCAN.", "The remaining notes are on the crystal's structure and ground state.", "With spin–orbit coupling a gap in r²SCAN is usually too narrow, so it needn't be nearer the real one than the gap without."], "values": {"host_band_gap_eV": 1.3, "stable_charges": [0, -1], "transition_levels": [{"charges": "0/-1", "above_valence_band_eV": 0.03, "below_conduction_band_eV": 1.28, "kind": "shallow acceptor"}]}, "structure": {"cell": {"a": 5.509, "c": 11.079}, "sites": [["Be", "2a", 0, 0, 0], ["Be", "2c", 0, 0.5, 0.25], ["Sn", "2b", 0, 0, 0.5], ["Ge", "2d", 0, 0.5, 0.75], ["As", "8g", 0.21, 0.2363, 0.1298]], "relaxed_in": "r²SCAN", "starting_structure": "a calculated one from the Open Quantum Materials Database"}, "ground_state": {"method": "r²SCAN", "program": "our DFT code", "energy_above_hull_meV_per_atom": 11, "magnetic_order": "none"}, "notes_on_the_results": {"notes": ["Charges from +1 to −1 were calculated, in a supercell of 48 atoms whose images lie 10.3 Å apart. There, at one mean-value k-point, away from Γ, VASP relaxed seven defect structures with PBEsol, and then, with r²SCAN, the best at each charge that the defect held. A relaxation stops, often at its first step in the second functional, once it is predicted to gain under 4 meV more in the first or 8 meV in the second, and that gain is counted. One that runs out of steps may have up to 50 meV left. The size correction (after Kumagai and Oba) uses a static permittivity of 12.8 to 12.9 by axis. Of two sites it is on the one that is lowest at a charge of −1, by 0.21 eV in PBEsol. Its other charges were started only there, and on another site its levels may differ.", "VASP then ran HSE06 on two of the defect's structures and on the perfect cell, with the atoms held. Those are the states that were stable in r²SCAN or might become so, and the hybrid hasn't tested any other charge. The valence-band top is the perfect cell's highest level, moved by r²SCAN's step from its k-point to the true top, and the gap of 1.3 eV is HSE06's by our DFT code. These values leave out spin–orbit coupling, which narrows the ground state's gap by 0.10 eV.", "As the Fermi level rises through the gap, the defect's charge goes from 0 to −1. (0/−1) is shallow: no deeper state of its hole was found, and a hydrogen-like model with a calculated band mass of 0.36 free-electron masses binds it by roughly 0.029 eV. No positive state was found to be stable in the gap.", "Counting from the valence-band top, the study from r²SCAN's energies, in the same gap, has (0/−1) shallow, about 0.029 eV from the valence-band top by a hydrogen-like model.", "At a charge of −1, it has 4 As at 2.42 Å, where Be had 4 As at 2.29 Å.", "The remaining notes are on the crystal's structure and ground state.", "At its size, the gap in r²SCAN is typically 20 to 40% too narrow, by our tests, and can be under half the real one."]}, "run_times": {"this_property": ["Our DFT code, r²SCAN single point (8 atoms, 4×4×4 k-mesh): 7 s on 4 vCPUs (AMD EPYC).", "Our DFT code, HSE06 single point with band energies (8 atoms, 5×5×5 k-mesh, bands at 2 k-points): 60 s on 16 vCPUs (AMD EPYC).", "Our DFT code, r²SCAN single point with band energies (8 atoms, 128 k-points, bands at 4 k-points): 23 s on 4 vCPUs (Intel Xeon).", "Our DFT code, r²SCAN DFPT Γ-point phonons, permittivity and Born charges with their ground state (8 atoms, 128 k-points, 432-point k-mesh for the density and further k-points of its own for the field's response): 59 s on 16 vCPUs (AMD EPYC).", "pydefect, finite-size charge corrections, 8 runs: 2 to 3 s each on 4 vCPUs, summing to 20 s.", "Its runs, timed or not, include those on the perfect crystal, and the semilocal search for the defect's structures."]}}